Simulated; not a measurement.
{"formula": "Cu5GaGe", "space_group": "Cmcm", "property": "plasma frequency and Fermi velocity", "method": {"name": "r²SCAN", "program": "The DFT code and BoltzTraP2 26.3.1", "known_error": "In our tests on 28 metals, its plasma frequencies missed the measured ones by 13% in the median and were mostly too high, most of all in the magnets Fe and FeSn, at 1.7 and 2.6 times the measured."}, "notes": ["BoltzTraP2 interpolated the bands from 3946 irreducible k-points. The sums over the Fermi surface are at 300 K, without spin–orbit coupling. The plasma frequency is Drude's, unscreened. All electrons are taken to have one mean free path λ, which isn't calculated. Correlations that make electrons heavier are left out."], "structure": {"cell": {"a": 7.531, "b": 4.984, "c": 9.77}, "sites": [["Cu", "4c", 0, 0.0942, 0.25], ["Cu", "16h", 0.2283, 0.3556, 0.1164], ["Ga", "4a", 0, 0, 0], ["Ge", "4c", 0, 0.6087, 0.25]], "relaxed_in": "r²SCAN", "starting_structure": "a calculated one from the Alexandria database"}, "values": {"plasma_frequency_eV": 5.98, "rms_fermi_velocity_1e5_m_per_s": 7.73, "resistivity_times_mean_free_path_1e-16_ohm_m2": 11.4, "lowest_plasma_frequency_eV": 5.32, "highest_plasma_frequency_eV": 6.5, "resistivity_times_mean_free_path_along_best_axis_1e-16_ohm_m2": 9.79, "resistivity_times_mean_free_path_along_worst_axis_1e-16_ohm_m2": 13.3}, "ground_state": {"method": "r²SCAN", "program": "dft", "energy_above_hull_meV_per_atom": 82, "magnetic_order": "none"}, "notes_on_the_results": {"notes": ["The plasma frequency is 6.50 eV along a, 6.07 along b and 5.32 along c, with a root mean square of 5.98. On their own k-mesh, these sums have 0.30 states per eV and atom at the Fermi level.", "The resistivity times λ is 9.79 × 10⁻¹⁶ Ω m² along a, 11.5 along b and 13.3 along c, with a harmonic mean of 11.4."]}, "run_times": {"this_property": ["r²SCAN single point with band energies, 15 runs (14 atoms, 256 k-points): from 23 s (bands at 80 k-points) to 72 s (bands at 657 k-points) on 16 vCPUs (Intel Xeon), summing to 10 min.", "BoltzTraP2, band interpolation and Boltzmann transport, 4 runs (14 atoms, 7 bands): from 12 s (80 irreducible k-points) to 21 s (1,408 irreducible k-points) on 4 vCPUs (AMD EPYC), summing to 60 s.", "BoltzTraP2, band interpolation and Boltzmann transport (14 atoms, 7 bands, 3,946 irreducible k-points): 59 s on 32 vCPUs (AMD EPYC).", "Together these used 3.4 vCPU-hours."]}}